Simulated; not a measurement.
{"formula": "CsUH2Br8", "space_group": "P-1", "property": "band gap", "method": {"name": "HSE06, without phonons or spin–orbit coupling", "program": "dft", "known_error": "We have no test on such magnets, and in our tests on four magnetic dioxides of actinides HSE06 missed the measured gap by 0.3 eV on average."}, "notes": ["Whether the gap is direct is judged in the zone of the magnetic cell, which is twice as large as the crystal's primitive cell and folds its bands.", "Spin–orbit coupling, which is left out, splits a partly filled f shell, and may change this gap markedly.", "The remaining notes are on the crystal's structure and ground state.", "A partly filled 5f shell has several states in r²SCAN, and a calculation can end in one that is up to 0.1 eV per atom above the lowest, with another gap and another ranking of the magnetic orders.", "The ground state's moments on uranium are the spins alone, without the orbital moments that spin–orbit coupling brings. The real moments on uranium, and their order, may be quite different, or they may vanish.", "r²SCAN puts the filled 5f levels of uranium too high and the empty ones too low, so the real gap may be much wider than r²SCAN's, as it was by 1.5 to 2 eV in our tests of three dioxides.", "r²SCAN+rVV10 can choose the wrong magnetic order, or give one to a crystal that really has none."], "caution": "The crystal's structure or ground state is in some doubt; see the notes after the results.", "values": {"band_gap_eV": 2.9, "gap_type": "indirect", "least_direct_gap_eV": 2.94, "band_gap_with_spin_orbit_eV": null}, "structure": {"cell": {"a": 6.812, "b": 6.703, "c": 9.444, "alpha": 91.45, "beta": 61.34, "gamma": 81.4}, "sites": [["Cs", "1a", 0, 0, 0], ["U", "1b", 0, 0, 0.5], ["H", "2i", 0.448, 0.3938, 0.7259], ["Br", "2i", 0.0005, 0.3204, 0.6739], ["Br", "2i", 0.3205, 0.7773, 0.5518], ["Br", "2i", 0.3249, 0.1105, 0.2267], ["Br", "2i", 0.3226, 0.4508, 0.8987]], "relaxed_in": "r²SCAN+rVV10", "starting_structure": "a calculated one from the Alexandria database"}, "ground_state": {"method": "r²SCAN+rVV10", "program": "dft", "energy_above_hull_meV_per_atom": 0, "band_gap_eV": 1.6, "band_gap_with_spin_orbit_eV": 1.36, "magnetic_order": "antiferromagnetic", "kind_of_order_is_decided_in_this_method": false}, "notes_on_the_results": {"notes": ["HSE06 with spin–orbit coupling isn't set up here for magnets. The change that the coupling makes in r²SCAN+rVV10 would leave a gap of 2.66 eV, but what it does to this partly filled shell there needn't hold in HSE06.", "The remaining notes are on the crystal's structure and ground state.", "The crystal's relaxation moved far from the starting structure.", "The crystal's strongest bonds, judged by their lengths, formed chains before its relaxation, and now form a three-dimensional network.", "The magnetic order is undecided, since the lowest states are too close to rank with confidence."]}, "run_times": {"this_property": ["HSE06 single point with band energies, 2 runs (24 atoms, 12 k-points, bands at 6 k-points, spin-polarised): 10 to 15 min each on 32 vCPUs (Intel Xeon).", "PBEsol+U single point, 2 runs (24 atoms, 4 k-points, spin-polarised): 33 s to 4.4 min each on 4 vCPUs (Intel Xeon).", "PBEsol+U search for the lowest filling of the orbitals (24 atoms, 4 k-points, spin-polarised, light settings): 3.7 min on 4 vCPUs (Intel Xeon).", "Together these used 14 vCPU-hours."]}}